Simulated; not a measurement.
{"formula": "HfTa(PO4)3", "space_group": "R3c", "property": "orbital make-up of the electronic states", "method": {"name": "r²SCAN, with Löwdin's projections of the states", "program": "our DFT code", "known_error": "In our tests on 61 crystals, our DFT code and VASP agreed within 0.05 eV on a centre and 1 point on a share nine times in ten, but another choice of orbitals often changes a share by 10 to 60% of itself, and typically moves a centre by 0.1 eV, or by 0.3 for an early metal's d and 0.7 for a metal's p."}, "notes": ["Our DFT code projects the states on free atoms' orbitals, made orthogonal by Löwdin's method, and our own script averages over energy, so counts and shares are approximate.", "A shell's centre is the mean energy of the middle 80% of its filled states, over all its element's atoms, and its marks are the means around their 10% and 90% points. Its count includes its share of the bonds, so a formally empty shell has one too.", "What a shell has below the lowest energy that is counted, as in the 2s bands of N, O and F, is left out, so its count can be short.", "Energies are from the valence-band top, and states are counted down to −12 eV. A shell may have gaps between its marks, so its centre is a mean and needn't be a level. Weight in a distant band can pull a mark far out, and the centre too.", "The shares of the highest filled and the lowest empty state are means over any states that are degenerate with them. Those within 0.3 eV can differ, since a flatter band nearby can outweigh that state.", "The rest of the states lies in shells that aren't named, such as most elements' outer s, or in no orbital, as between the atoms. Most metals' empty p shells aren't projected on, so their neighbours' counts and shares take in part of that weight.", "These states are calculated without spin–orbit coupling, which would split Hf 5d and Ta 5d.", "The remaining notes are on the crystal's structure and ground state.", "In a wide-gap oxide of Ti, V, Nb, Ta, Mo or W, the gap in r²SCAN is typically 0 to 15% below the measured edge of absorption, by our tests."], "structure": {"cell": {"a": 8.774, "c": 22.51}, "sites": [["Hf", "6a", 0, 0, -0.0016], ["Ta", "6a", 0, 0, 0.215], ["P", "18b", 0.0564, 0.3805, 0.2745], ["O", "18b", 0.0225, 0.1966, 0.5534], ["O", "18b", 0.0445, 0.1999, 0.2649], ["O", "18b", 0.1447, 0.4601, 0.618], ["O", "18b", 0.1742, 0.4663, 0.3296]], "relaxed_in": "r²SCAN", "starting_structure": "a calculated one from the Materials Project"}, "values": {"filled_shells": {"Hf 5d": {"electrons_per_atom": 1.7, "centre_eV": -3.87, "lower_mark_eV": -7.2, "upper_mark_eV": -1.3}, "Ta 5d": {"electrons_per_atom": 2.3, "centre_eV": -4.62, "lower_mark_eV": -8.4, "upper_mark_eV": -1.8}, "P 3p": {"electrons_per_atom": 1.0, "centre_eV": -5.16, "lower_mark_eV": -6.7, "upper_mark_eV": -2.2}, "O 2p": {"electrons_per_atom": 5.0, "centre_eV": -2.83, "lower_mark_eV": -6.6, "upper_mark_eV": -0.4}}, "shares_within_0.3_eV_of_the_valence_band_top_percent": {"O 2p": 98, "the rest": 1}, "shares_within_0.3_eV_of_the_conduction_band_bottom_percent": {"Ta 5d": 69, "O 2p": 19, "P 3p": 5, "Hf 5d": 1, "the rest": 6}, "shares_of_the_highest_filled_state_percent": {"O 2p": 99, "the rest": 1}, "shares_of_the_lowest_empty_state_percent": {"Ta 5d": 70, "O 2p": 16, "P 3p": 6, "Hf 5d": 1, "the rest": 7}}, "ground_state": {"method": "r²SCAN", "program": "our DFT code", "energy_above_hull_meV_per_atom": 0, "magnetic_order": "none"}, "run_times": {"this_property": ["Our DFT code, r²SCAN single point with density of states (34 atoms, 4×4×4 k-mesh, 8×8×8 k-mesh for the density of states): 83 s on 16 vCPUs (AMD EPYC)."]}}